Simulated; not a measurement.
{"what": "The least recoil energy that knocks F off a surface, as in sputtering and in the ion step of plasma atomic layer etching", "surface": "Si(100)-(2×1), with one Cl on each dimer atom, then modified (Cl replaced by F: 8 in the cell, or 6.8 per nm²)", "kick": "It's given to the F atom, along the outward normal.", "series": "Other records change the material, its ending, the modifier, its coverage, the kicked atoms or the angle.", "method": "Born–Oppenheimer molecular dynamics in plane-wave PAW DFT, with r²SCAN in VASP, a cutoff of 400 eV and no dipole correction. It has a shifted 2×2 mesh, Gaussian smearing of 0.08 eV, whose free energy it follows, and the PAW files F, H and Si.", "search": "The kicked atoms are given one common velocity, and the rest start still, at 0 K. Velocity Verlet moves them on VASP's forces, with no thermostat and a time step that keeps each move under about 0.1 Å. As bonds stretch, the electrons are solved again from spin-polarised starts, and a lower state is taken. A trial near the threshold then goes back to about where that state became the lower. The energy that it still gains is added to the outward motion of the kicked atoms and their ligands. A trial ends once the leading atom has turned back, or has come clear, with whatever it carries, by 2.5 Å more than the covalent radii's sum and at least 4 Å, or by 0.8 Å less once it's over the whole slab and pulled by under 0.2 eV/Å. One that does neither in 1.6 ps or 700 steps, or that nears the slab's next image, counts as not leaving. One that is clear counts as leaving if it has energy to spare. That is its kinetic energy along the normal, less the binding that remains and the numerical drift of the total energy, of which a hot molecule, or one with atoms that weren't kicked, is charged only its rise's share. The binding comes from the slab and the fragment calculated apart, each neutral and as it stands. Kicks are tried until one that takes it off and one that doesn't lie within 6%. That assumes that a stronger kick never does less, which can fail where the atom runs into others or can take them with it. Where that seemed likely, a weaker kick was tried too.", "limits": "This is one site and one direction, and counts only the first flight. What leaves is taken to be neutral, and the electrons stay in their lowest state that was found. Their total spin is free to change, which a real flight may be too quick for, and would then cost more. There are no vibrations, which would spread the threshold, and no spin–orbit coupling, which would lower it for a heavy open-shell atom. It isn't the ion energy at which sputtering begins, since an ion passes on only part of its energy, and that has to be turned outwards.", "check_against_measurements": "Three thresholds in r²SCAN were checked against electron-beam damage. A threshold's largest part is the energy to free an atom, which was checked by 24 elements' cohesive energies, without zero-point or spin–orbit terms. In r²SCAN those are a mean of 0.36 eV (6%) off, and the differences between elements 0.51 eV (25%), of which 94% have the right sign. The three thresholds meet the marks that were set beforehand, but those differences miss theirs, of 20%, so a comparison between elemental solids is rough. Its bonds to other elements weren't checked.", "slab": "F₈H₁₆Si₅₆, over 118 Å². The slab was cut from the bulk crystal, with 7 atomic layers and an H-capped back. The lowest 2 layers and their H are held. The modified layer is the lowest, in r²SCAN+rVV10 in our DFT code, of those that learned potentials proposed after 10,885 trial structures. A plasma leaves a layer that is less ordered, and often thicker. Its lattice is r²SCAN+rVV10's, from our DFT code. Its free atoms were relaxed in r²SCAN in VASP, to a largest force of 0.03 eV/Å.", "threshold_in_r²SCAN": {"eV": 6.78, "between_eV": [6.555, 6.915], "found": "where the spare energy vanishes, by interpolation", "the_F_leaves_just_above_it_as": "F", "ratio_to_the_frozen_removal_energy": 1.19}, "the_kicked_atoms": {"about": "In r²SCAN, before the kick. Bonds are judged by distance, up to 1.25 times the covalent radii's sum, but none is counted between a compound's cations, and only one for an H on a non-metal. Bader's charges scatter by about 0.1 e between like atoms, and divide a bond between the host's own atoms unreliably.", "kicked_mass_Da": 19.0, "depth_of_the_F_under_the_highest_atom_Å": 0.0, "bonds_to_the_rest_Å": {"F–Si": [1.61]}, "Bader_charges_e": {"the_kicked_F": -0.85, "mean_of_the_atoms_that_hold_it": {"Si": 0.82}}, "the_slab's_gap_on_these_k_points_eV": 1.44}, "frozen_removal_energy": {"about": "The energy to take the kicked atoms far away with every atom frozen, theirs and the slab's, as single points on the r²SCAN structure. The slab and the free atoms are each neutral, and each the lowest that a few starting spins led to. The other methods start from r²SCAN's electronic states, and only rVV10 has long-range dispersion. Nothing relaxes, so it's more than a desorption energy.", "eV": {"r²SCAN": 5.72, "r²SCAN+rVV10": 5.76, "PBEsol": 6.09, "RPBE": 5.5, "HSE06": 5.61}, "the_methods": "agree that it costs energy", "spread_eV": 0.59, "spread_%_of_r²SCAN's": 10.3, "moments_in_r²SCAN_μB": {"free F": 1, "the slab that is left": 1.0}}, "trials_in_r²SCAN": [{"kick_eV": 6.555, "outcome": "F comes clear, but would fall back", "after_fs": 92, "steps_calculated": 45, "highest_rise_Å": 2.9, "kinetic_energy_along_the_normal_eV": 0.12, "binding_that_remains_eV": 0.4, "spare_eV": -0.33, "gained_by_changes_of_spin_state_eV": 0.03, "drift_of_the_total_energy_%_of_the_kick": 0.7}, {"kick_eV": 6.915, "outcome": "F leaves", "after_fs": 72, "steps_calculated": 39, "highest_rise_Å": 3.03, "kinetic_energy_along_the_normal_eV": 0.6, "binding_that_remains_eV": 0.38, "spare_eV": 0.18, "gained_by_changes_of_spin_state_eV": 0.02, "drift_of_the_total_energy_%_of_the_kick": 0.6}, {"kick_eV": 8.307, "outcome": "F leaves", "after_fs": 49, "steps_calculated": 34, "highest_rise_Å": 3.01, "kinetic_energy_along_the_normal_eV": 2.28, "binding_that_remains_eV": 0.35, "spare_eV": 1.87, "gained_by_changes_of_spin_state_eV": 0.13, "drift_of_the_total_energy_%_of_the_kick": 0.7}], "the_slowest_flight_that_left": {"about": "In r²SCAN, after the kick of 6.915 eV. The rise, the kinetic energy and the pull are along the normal, for the centre of mass of the kicked atoms with any ligands that hung on them, less any that have broken away. Their moment is that within the PAW spheres, which hold only part of it.", "columns": ["fs", "rise_Å", "kinetic_energy_eV", "the_cell's_potential_energy_eV", "pull_back_eV_per_Å", "moment_μB"], "rows": [[6.73, 0.53, 5.22, 1.65, 4.15, 0.0], [14.89, 1.06, 3.23, 3.4, 3.18, 0.0], [25.4, 1.58, 1.84, 4.63, 1.98, 0.36], [36.56, 2.01, 1.18, 5.37, 1.15, 0.52], [53.1, 2.52, 0.77, 5.86, 0.51, 0.58], [72.29, 3.03, 0.6, 5.93, 0.18, 0.61]], "hardest_pull_eV_per_Å": 4.15, "at_a_rise_of_Å": 0.45, "as_F_comes_clear": {"angle_from_the_normal_deg": 20, "kinetic_energy_of_its_sideways_motion_eV": 0.08, "kinetic_energy_of_the_slab_eV": 0.34, "largest_move_of_an_atom_of_the_slab_Å": 0.49}}, "least_energy_of_a_particle_that_could_give_the_kick": {"about": "By the kinematics of one elastic head-on collision, from the r²SCAN threshold. They hold only for one direct hit from behind the atom, as by an electron that has crossed a thin foil, and aren't thresholds for a plasma's ions.", "an_ion_eV": {"He": 11.8, "Ne": 6.79, "Ar": 7.77, "Kr": 11.3, "Xe": 15.4}, "an_electron_keV": 55.7}, "tests_of_the_method": {"The frozen removal energy in r²SCAN on a Γ-centred 3×3 mesh": {"eV": 5.72, "difference_eV": 0.0, "difference_%": 0.0}}, "structure": {"about": "In Å, with atoms counted from 0.", "cell": [[10.872, 0.0, 0.0], [0.0, 10.872, 0.0], [0.0, 0.0, 24.4]], "symbols": ["Si", "Si", "Si", "Si", "Si", "Si", "Si", "Si", "Si", "Si", "Si", "Si", "Si", "Si", "Si", "Si", "H", "H", "H", "H", "H", "H", "H", "H", "H", "H", "H", "H", "H", "H", "H", "H", "Si", "Si", "Si", "Si", "Si", "Si", "Si", "Si", "Si", "Si", "Si", "Si", "Si", "Si", "Si", "Si", "Si", "Si", "Si", "Si", "Si", "Si", "Si", "Si", "Si", "Si", "Si", "Si", "Si", "Si", "Si", "Si", "Si", "Si", "Si", "Si", "Si", "Si", "Si", "Si", "F", "F", "F", "F", "F", "F", "F", "F"], "positions": [[5.436, 5.436, 2.927], [8.154, 8.154, 2.927], [5.436, 0.0, 2.927], [8.154, 2.718, 2.927], [0.0, 5.436, 2.927], [2.718, 8.154, 2.927], [0.0, 0.0, 2.927], [2.718, 2.718, 2.927], [9.513, 6.795, 4.286], [1.359, 9.513, 4.286], [9.513, 1.359, 4.286], [1.359, 4.077, 4.286], [4.077, 6.795, 4.286], [6.795, 9.513, 4.286], [4.077, 1.359, 4.286], [6.795, 4.077, 4.286], [4.63, 4.63, 2.004], [6.241, 6.241, 2.004], [7.348, 7.348, 2.004], [8.959, 8.959, 2.004], [4.632, 10.068, 2.0], [6.24, 0.804, 2.0], [7.35, 1.914, 2.0], [8.958, 3.522, 2.0], [0.804, 6.24, 2.0], [10.068, 4.632, 2.0], [3.522, 8.958, 2.0], [1.914, 7.35, 2.0], [0.805, 0.805, 2.004], [10.066, 10.066, 2.004], [1.913, 1.913, 2.004], [3.523, 3.523, 2.004], [8.173, 5.416, 5.642], [0.019, 8.134, 5.642], [8.134, 0.02, 5.642], [10.852, 2.737, 5.642], [2.698, 5.455, 5.642], [5.416, 8.173, 5.642], [2.737, 10.852, 5.642], [5.455, 2.699, 5.642], [1.359, 6.795, 7.068], [4.077, 9.513, 7.068], [1.359, 1.36, 6.93], [4.077, 4.077, 6.93], [6.795, 6.795, 6.93], [9.513, 9.513, 6.93], [6.795, 1.359, 7.068], [9.513, 4.077, 7.068], [0.0, 5.436, 8.459], [2.718, 8.154, 8.459], [0.0, 0.001, 8.256], [2.718, 2.719, 8.256], [5.436, 5.437, 8.256], [8.154, 8.155, 8.256], [5.436, 0.001, 8.459], [8.154, 2.719, 8.459], [4.133, 6.74, 9.726], [6.851, 9.458, 9.726], [4.021, 1.416, 9.726], [6.739, 4.134, 9.726], [9.457, 6.852, 9.726], [1.303, 9.57, 9.726], [9.569, 1.304, 9.726], [1.415, 4.022, 9.726], [3.222, 4.933, 10.925], [5.94, 7.651, 10.925], [2.214, 0.504, 10.925], [4.932, 3.222, 10.924], [7.65, 5.94, 10.924], [10.368, 8.658, 10.925], [8.658, 10.369, 10.925], [0.504, 2.215, 10.925], [5.548, 8.043, 12.436], [8.265, 10.761, 12.436], [0.112, 2.607, 12.436], [10.76, 8.265, 12.436], [2.829, 5.325, 12.436], [8.043, 5.548, 12.436], [2.607, 0.112, 12.436], [5.324, 2.829, 12.436]], "held_atoms": [0, 1, 2, 3, 4, 5, 6, 7, 8, 9, 10, 11, 12, 13, 14, 15, 16, 17, 18, 19, 20, 21, 22, 23, 24, 25, 26, 27, 28, 29, 30, 31], "kicked_atoms": [72], "direction_of_the_kick": [0, 0, 1], "moves_of_over_0.2_Å_by_the_end_of_the_trial_at_6.915_eV": {"Si 56": [0.1, 0.11, 0.25], "Si 57": [-0.11, -0.1, 0.25], "Si 65": [-0.04, 0.04, 0.48], "Si 68": [-0.06, 0.06, 0.2], "F 72": [0.39, -0.38, 3.03], "F 77": [0.15, -0.14, 0.05]}}, "run_times": ["r²SCAN relaxation in VASP (80 atoms): 298 s on 32 vCPUs (AMD EPYC).", "single point in VASP (r²SCAN), 7 runs (79 to 80 atoms): 77 to 535 s each on 32 vCPUs (AMD EPYC, Intel Xeon).", "single points of a free atom or molecule in VASP, in several spin states (r²SCAN) (1 atoms): 45 s on 16 vCPUs (AMD EPYC).", "a leg of a r²SCAN trajectory in VASP, 5 runs (80 atoms): 1,543 to 4,684 s each on 32 vCPUs (AMD EPYC).", "single points in VASP (r²SCAN, r²SCAN+rVV10, PBEsol, RPBE), 2 runs (79 to 80 atoms): 148 to 351 s each on 32 vCPUs (AMD EPYC).", "single points of a free atom or molecule in VASP, in several spin states (r²SCAN, r²SCAN+rVV10, PBEsol, RPBE) (1 atoms): 59 s on 16 vCPUs (AMD EPYC).", "r²SCAN single point in VASP, with Bader's charges by critic2 (80 atoms): 85 s on 32 vCPUs (Intel Xeon).", "single points in VASP (r²SCAN, HSE06), 2 runs (79 to 80 atoms): 705 to 1,441 s each on 32 vCPUs (AMD EPYC).", "single points of a free atom or molecule in VASP, in several spin states (r²SCAN, HSE06) (1 atoms): 47 s on 16 vCPUs (AMD EPYC)."]}